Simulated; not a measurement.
{"formula": "Cu4Sb", "space_group": "I4/m", "property": "Bader charges", "method": {"name": "r²SCAN, with Bader's analysis of the density", "program": "our DFT code", "known_error": "In our tests on over 100 crystals, our DFT code's and VASP's mean charges of an element differed by 0.01 e in the median, and by about 0.3 e at most, in perchlorates, where our DFT code's match a calculation with all the electrons."}, "notes": ["A Bader charge is not an oxidation state: in a salt it's usually smaller, and in an alloy it also counts how the atoms share the space.", "Our own script averages the atoms' charges, and gives any maximum of the density on a bond between two like atoms of a non-metal or metalloid to those atoms.", "Electrons between the atoms, as in an electride, count as an atom's unless the density has a maximum there.", "The values leave out spin–orbit coupling."], "structure": {"cell": {"a": 6.043, "c": 3.774}, "sites": [["Cu", "8h", 0.1864, 0.4029, 0], ["Sb", "2a", 0, 0, 0]], "relaxed_in": "r²SCAN", "starting_structure": "a calculated one from the Alexandria database"}, "values": {"mean_charges_e": {"Cu": 0.01, "Sb": -0.06}, "mean_basin_volumes_Å3": {"Cu": 12.3, "Sb": 19.6}}, "ground_state": {"method": "r²SCAN", "program": "our DFT code", "energy_above_hull_meV_per_atom": 104, "magnetic_order": "none"}, "run_times": {"this_property": ["Our DFT code, r²SCAN single point with Bader charges (5 atoms, 1,296 k-points): 27 s on 4 vCPUs (Intel Xeon)."]}}